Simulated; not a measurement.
{"formula": "C15H12N4S", "space_group": "P-1", "property": "electric field gradients and quadrupole couplings", "method": {"name": "r²SCAN+rVV10", "program": "dft", "known_error": "In our tests on 74 crystals, 83 quadrupole couplings of various elements lay typically 10% from the measured ones, and within 25% four times in five, though small ones can be far off."}, "notes": ["The gradients are for atoms at rest. Vzz is the tensor's principal value of largest size. A coupling is the size of eQVzz/h, for the isotope's tabulated quadrupole moment Q (Stone, IAEA, INDC(NDS)-0833, 2021). A site's number counts its element's sites in the structure's order.", "Our tests had no ²H, and no ¹⁴N in a molecule. Where water or a CH₃, NH₃ or NH₄ group turns, a measured coupling is an average, and can be far smaller.", "The remaining notes are on the crystal's structure and ground state.", "In a crystal of molecules, the gap in r²SCAN+rVV10 was typically 35 to 45% narrower than by G₀W₀ in our tests."], "values": {"sites": {"C1": {"Vzz_1e21_V_per_m2": 3.18, "asymmetry": 0.62}, "C2": {"Vzz_1e21_V_per_m2": 4.32, "asymmetry": 0.02}, "C3": {"Vzz_1e21_V_per_m2": -2.19, "asymmetry": 0.04}, "C4": {"Vzz_1e21_V_per_m2": 2.13, "asymmetry": 0.38}, "C5": {"Vzz_1e21_V_per_m2": 2.73, "asymmetry": 0.11}, "C6": {"Vzz_1e21_V_per_m2": -3.92, "asymmetry": 0.06}, "C7": {"Vzz_1e21_V_per_m2": -2.6, "asymmetry": 0.2}, "C8": {"Vzz_1e21_V_per_m2": -1.79, "asymmetry": 0.36}, "C9": {"Vzz_1e21_V_per_m2": 2.7, "asymmetry": 0.11}, "C10": {"Vzz_1e21_V_per_m2": -2.52, "asymmetry": 0.19}, "C11": {"Vzz_1e21_V_per_m2": -3.75, "asymmetry": 0.03}, "C12": {"Vzz_1e21_V_per_m2": 2.11, "asymmetry": 0.38}, "C13": {"Vzz_1e21_V_per_m2": 4.14, "asymmetry": 0.07}, "C14": {"Vzz_1e21_V_per_m2": 3.32, "asymmetry": 0.71}, "C15": {"Vzz_1e21_V_per_m2": -2.18, "asymmetry": 0.12}, "H1": {"Vzz_1e21_V_per_m2": 2.83, "asymmetry": 0.03, "isotope": "2H", "quadrupole_coupling_size_MHz": 0.196, "highest_NQR_line_MHz": 0.148}, "H2": {"Vzz_1e21_V_per_m2": 2.88, "asymmetry": 0.07, "isotope": "2H", "quadrupole_coupling_size_MHz": 0.199, "highest_NQR_line_MHz": 0.153}, "H3": {"Vzz_1e21_V_per_m2": 2.62, "asymmetry": 0.08, "isotope": "2H", "quadrupole_coupling_size_MHz": 0.181, "highest_NQR_line_MHz": 0.139}, "H4": {"Vzz_1e21_V_per_m2": 2.74, "asymmetry": 0.03, "isotope": "2H", "quadrupole_coupling_size_MHz": 0.189, "highest_NQR_line_MHz": 0.143}, "H5": {"Vzz_1e21_V_per_m2": 2.9, "asymmetry": 0.06, "isotope": "2H", "quadrupole_coupling_size_MHz": 0.2, "highest_NQR_line_MHz": 0.153}, "H6": {"Vzz_1e21_V_per_m2": 2.67, "asymmetry": 0.08, "isotope": "2H", "quadrupole_coupling_size_MHz": 0.184, "highest_NQR_line_MHz": 0.142}, "H7": {"Vzz_1e21_V_per_m2": 2.82, "asymmetry": 0.07, "isotope": "2H", "quadrupole_coupling_size_MHz": 0.195, "highest_NQR_line_MHz": 0.149}, "H8": {"Vzz_1e21_V_per_m2": 2.73, "asymmetry": 0.05, "isotope": "2H", "quadrupole_coupling_size_MHz": 0.189, "highest_NQR_line_MHz": 0.144}, "H9": {"Vzz_1e21_V_per_m2": 2.67, "asymmetry": 0.07, "isotope": "2H", "quadrupole_coupling_size_MHz": 0.185, "highest_NQR_line_MHz": 0.142}, "H10": {"Vzz_1e21_V_per_m2": 2.59, "asymmetry": 0.05, "isotope": "2H", "quadrupole_coupling_size_MHz": 0.179, "highest_NQR_line_MHz": 0.136}, "H11": {"Vzz_1e21_V_per_m2": 2.9, "asymmetry": 0.04, "isotope": "2H", "quadrupole_coupling_size_MHz": 0.201, "highest_NQR_line_MHz": 0.152}, "H12": {"Vzz_1e21_V_per_m2": 2.83, "asymmetry": 0.08, "isotope": "2H", "quadrupole_coupling_size_MHz": 0.195, "highest_NQR_line_MHz": 0.15}, "N1": {"Vzz_1e21_V_per_m2": -7.85, "asymmetry": 0.01, "Vzz_axis": "at 90° to its shortest bond (to C)", "isotope": "14N", "quadrupole_coupling_size_MHz": 3.88, "highest_NQR_line_MHz": 2.93}, "N2": {"Vzz_1e21_V_per_m2": -7.73, "asymmetry": 0.13, "Vzz_axis": "towards a neighbouring C", "isotope": "14N", "quadrupole_coupling_size_MHz": 3.82, "highest_NQR_line_MHz": 2.99}, "N3": {"Vzz_1e21_V_per_m2": -7.98, "asymmetry": 0.04, "Vzz_axis": "towards a neighbouring C", "isotope": "14N", "quadrupole_coupling_size_MHz": 3.94, "highest_NQR_line_MHz": 3.0}, "N4": {"Vzz_1e21_V_per_m2": -7.62, "asymmetry": 0.02, "Vzz_axis": "at 88° to its shortest bond (to C)", "isotope": "14N", "quadrupole_coupling_size_MHz": 3.77, "highest_NQR_line_MHz": 2.85}, "S": {"Vzz_1e21_V_per_m2": 20.7, "asymmetry": 0.75, "isotope": "33S", "quadrupole_coupling_size_MHz": 34.8, "highest_NQR_line_MHz": 18.9}}}, "structure": {"cell": {"a": 8.442, "b": 9.465, "c": 9.695, "alpha": 70.33, "beta": 90.54, "gamma": 68.06}, "sites": [["C", "2i", 0.0151, 0.3176, 0.295], ["C", "2i", 0.0295, 0.1437, 0.1454], ["C", "2i", 0.0295, 0.806, 0.7447], ["C", "2i", 0.059, 0.6889, 0.3835], ["C", "2i", 0.1244, 0.6614, 0.2591], ["C", "2i", 0.1363, 0.8708, 0.6549], ["C", "2i", 0.1538, 0.5786, 0.5209], ["C", "2i", 0.2626, 0.4388, 0.7651], ["C", "2i", 0.2794, 0.5298, 0.2716], ["C", "2i", 0.3077, 0.4452, 0.5335], ["C", "2i", 0.3592, 0.0347, 0.8473], ["C", "2i", 0.3739, 0.4185, 0.4098], ["C", "2i", 0.4363, 0.0394, 0.3098], ["C", "2i", 0.4771, 0.7889, 0.2539], ["C", "2i", 0.4855, 0.0637, 0.7584], ["H", "2i", 0.0022, 0.9473, 0.8783], ["H", "2i", 0.0595, 0.207, 0.6278], ["H", "2i", 0.058, 0.3874, 0.1999], ["H", "2i", 0.1104, 0.1948, 0.0772], ["H", "2i", 0.0532, 0.7454, 0.1504], ["H", "2i", 0.1195, 0.2551, 0.3893], ["H", "2i", 0.3269, 0.5149, 0.1716], ["H", "2i", 0.3444, 0.0166, 0.382], ["H", "2i", 0.3773, 0.7836, 0.3239], ["H", "2i", 0.4312, 0.7971, 0.1448], ["H", "2i", 0.4649, 0.1453, 0.2951], ["H", "2i", 0.4949, 0.317, 0.4202], ["N", "2i", 0.1289, 0.5703, 0.664], ["N", "2i", 0.2231, 0.9195, 0.5777], ["N", "2i", 0.2535, 0.0119, 0.9155], ["N", "2i", 0.3702, 0.362, 0.6833], ["S", "2i", 0.2891, 0.3863, 0.9479]], "relaxed_in": "r²SCAN+rVV10", "starting_structure": "a measured one from the Crystallography Open Database"}, "ground_state": {"method": "r²SCAN+rVV10", "program": "dft", "energy_above_hull_meV_per_atom": 272, "magnetic_order": "none"}, "notes_on_the_results": {"notes": ["By Löwdin's projections, N1's p orbital along the axis of Vzz holds 1.54 electrons, and the two across it 1.18 each on average; N2's p orbital along the axis of Vzz holds 1.49 electrons, and the two across it 1.13 each on average; N3's p orbital along the axis of Vzz holds 1.49 electrons, and the two across it 1.11 each on average. These counts move charge from anions to cations, so they compare only between sites with like neighbours, and to about 0.03 electron. In our tests such counts followed large changes of a gradient, but not always those of about 10%.", "The remaining notes are on the crystal's structure and ground state.", "Its volume ends 7% smaller than in the measured structure from which it began. The calculation leaves out thermal and zero-point expansion."]}, "run_times": {"this_property": ["r²SCAN+rVV10 single point with electric field gradients (64 atoms, 64 k-points): 39 s on 16 vCPUs (AMD EPYC).", "r²SCAN+rVV10 single point (64 atoms, 64 k-points): 62 s on 16 vCPUs (AMD EPYC).", "Together these used 27 vCPU-minutes."]}}